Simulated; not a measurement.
{"formula": "MgWO4", "space_group": "P2/c", "property": "the elastic constants, and the bulk, shear and Young's moduli", "method": {"name": "small strains, starting from the crystal as relaxed in r²SCAN", "program": "our DFT code", "run_in": "r²SCAN", "as_run": ["Our DFT code strained the relaxed crystal, in r²SCAN."], "in_general": "The cell is strained slightly along each independent direction, its atoms are relaxed, and the elastic constants are read from the stresses, in the ground state's own method and magnetic order. The moduli are Hill's means for a dense polycrystal at 0 K. They say how a perfect crystal gives at first, and nothing of when it yields or breaks. Our DFT code, VASP or ABINIT gives the forces and stresses, and our own scripts fit the constants to them. Outside our DFT code they also relax the atoms, and they correct VASP's stress for its cutoff."}, "notes": ["Our DFT code strained the relaxed crystal, in r²SCAN."], "structure": {"cell": {"a": 4.685, "b": 5.687, "c": 4.923, "beta": 90.5}, "sites": [["Mg", "2e", 0, 0.1712, 0.25], ["W", "2f", 0.5, 0.6827, 0.25], ["O", "4g", 0.243, 0.1229, 0.5995], ["O", "4g", 0.284, 0.3925, 0.0634]], "relaxed_in": "r²SCAN", "starting_structure": "a measured one from the Crystallography Open Database"}, "values": {"bulk_modulus_in_GPa": 149, "shear_modulus_in_GPa": 67, "Young's_modulus_in_GPa": 175}, "notes_on_the_results": {"notes": ["Elastic constants in GPa (atoms relaxed under strains of about 1%, x along a and y in the plane of a and b): C₁₁ = 232, C₁₂ = 102, C₁₃ = 103, C₂₂ = 230, C₂₃ = 93.8, C₃₃ = 298, C₄₄ = 76.7, C₅₅ = 92.9, C₆₆ = 43.8, C₁₅ = 11.2, C₂₅ = −4.3, C₃₅ = 25.1, C₄₆ = −25.0.", "A polycrystal, by Hill's mean: bulk modulus 149 GPa, shear modulus 67.1 GPa, Young's modulus 175 GPa, Poisson's ratio 0.30."]}, "run_times": {"this_calculation": ["Our DFT code, r²SCAN relaxation in a fixed cell for the elastic constants, 9 runs (12 atoms, 150 k-points): from 5 s (2 steps) to 78 s (8 steps) on 16 vCPUs, summing to 5.7 min."]}}